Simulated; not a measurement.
{"formula": "Ba8N2S", "space_group": "C2/m", "property": "orbital make-up of the electronic states", "method": {"name": "r²SCAN+rVV10, with Löwdin's projections of the states", "program": "our DFT code", "known_error": "In our tests on 61 crystals, our DFT code and VASP agreed within 0.05 eV on a centre and 1 point on a share nine times in ten, but another choice of orbitals often changes a share by 10 to 60% of itself, and typically moves a centre by 0.1 eV, or by 0.3 for an early metal's d and 0.7 for a metal's p."}, "notes": ["Our DFT code projects the states on free atoms' orbitals, made orthogonal by Löwdin's method, and our own script averages over energy, so counts and shares are approximate.", "A shell's centre is the mean energy of the middle 80% of its filled states, over all its element's atoms, and its marks are the means around their 10% and 90% points. Its count includes its share of the bonds, so a formally empty shell has one too.", "What a shell has below the lowest energy that is counted, as in the 2s bands of N, O and F, is left out, so its count can be short.", "Energies are from the Fermi level, and states are counted down to −12 eV, or −17 for Ba 5p. A shell may have gaps between its marks, so its centre is a mean and needn't be a level. Weight in a distant band can pull a mark far out, and the centre too.", "Densities of states are of both spins, and are converged to about 5%, except beside narrow peaks and in dips. Those at the Fermi level are averaged over about 0.1 eV, so beside a steep edge they take in its tail.", "The rest of the states lies in shells that aren't named, such as most elements' outer s, or in no orbital, as between the atoms. Most metals' empty p shells aren't projected on, so their neighbours' counts and shares take in part of that weight.", "The empty d shell of Ba is projected on for the shares, and not for the counts.", "The d shell of Ba is wide enough to take in part of the neighbours' states, so its weight at the Fermi level can be too high.", "These states are calculated without spin–orbit coupling, which would split Ba 5p.", "The remaining notes are on the crystal's structure and ground state.", "r²SCAN+rVV10 can give a metal moments that are too large, or that the real one lacks, and can choose the wrong order."], "caution": "The crystal's structure or ground state is in some doubt; see the notes after the results.", "structure": {"cell": {"a": 13.77, "b": 11.284, "c": 7.135, "beta": 89.66}, "sites": [["Ba", "4i", 0.1798, 0, 0.7152], ["Ba", "4i", 0.3736, 0, 0.2752], ["Ba", "8j", 0.1189, 0.1805, 0.2372], ["N", "4i", 0.1998, 0, 0.3682], ["S", "2a", 0, 0, 0]], "relaxed_in": "r²SCAN+rVV10", "starting_structure": "a calculated one from the Alexandria database"}, "values": {"filled_shells": {"Ba 5p": {"electrons_per_atom": 6.0, "centre_eV": -14.25, "lower_mark_eV": -14.8, "upper_mark_eV": -13.5}, "N 2p": {"electrons_per_atom": 4.7, "centre_eV": -2.11, "lower_mark_eV": -2.3, "upper_mark_eV": -1.8}, "S 3p": {"electrons_per_atom": 5.4, "centre_eV": -3.66, "lower_mark_eV": -3.8, "upper_mark_eV": -3.2}}, "states_at_the_fermi_level_per_eV_per_atom": 0.18, "mean_states_per_eV_per_atom_in_ranges_from_the_fermi_level": {"−1.5 to 0 eV": 0.45, "−0.3 to 0 eV": 0.41, "0 to 0.3 eV": 0.49, "0 to 1.5 eV": 1.15}, "shares_at_the_fermi_level_percent": {"Ba 5d": 68, "N 2p": 2, "S 3p": 1, "the rest": 30}, "states_at_the_fermi_level_per_eV_per_atom_of_its_element": {"Ba 5d": 0.17, "N 2p": 0.019, "S 3p": 0.014}}, "ground_state": {"method": "r²SCAN+rVV10", "program": "our DFT code", "energy_above_hull_meV_per_atom": null, "magnetic_order": "antiferromagnetic"}, "notes_on_the_results": {"notes": ["Within 1.5 eV of the Fermi level the density of states, per eV and atom and averaged over about 0.1 eV, is highest (1.75) at +0.90 eV. Within 1.5 eV of the Fermi level it is lowest (0.18) at the lower end of that range.", "The remaining notes are on the crystal's structure and ground state.", "The spin density's absolute value adds up to 3.64 μB per formula unit, and the moments within atomic spheres, without their signs, to 0.08. Before it's relaxed, this state lies 25 meV per atom below the one without spin. DFT often gives a crystal a spread spin that the real one lacks, so that spin, and any gap that it opens, may not be real.", "The lowest ferrimagnetic state lies 7.0 meV per atom above this one, with the full k-points and before either is relaxed.", "In its magnetic order, a distortion strains the crystal by up to 1.9% and shifts atoms by up to 0.09 Å, which is averaged out in the structure that is given.", "The ground state's bands, in r²SCAN+rVV10, touch or overlap only slightly, and that functional can close a real gap.", "The energy above the hull has no value, since the competing phases weren't searched for spins that no one atom holds, which could lower them too. The crystal's state without spin lies at least 59 meV per atom above the hull, by our list of measured and predicted phases in the same method, and perhaps much more."]}, "run_times": {"this_property": ["Our DFT code, r²SCAN+rVV10 single point with density of states, with its SCF unconverged, 2 runs (22 atoms, 4×4×4 k-mesh, 288-point k-mesh for the density of states, spin-polarised): 15 to 27 min each on 16 vCPUs (Intel Xeon).", "Our DFT code, r²SCAN+rVV10 single point with density of states, 2 runs (22 atoms, 4×4×4 k-mesh, 288-point k-mesh for the density of states, spin-polarised): 24 to 35 min each on 16 vCPUs (Intel Xeon).", "Together these used 27 vCPU-hours.", "Of these, the runs added for the analysis of the shells (methods run: r²SCAN+rVV10) used 13 vCPU-hours.", "Of these, the runs added for the analysis of the Fermi level (methods run: r²SCAN+rVV10) used 13 vCPU-hours.", "A calculation may also rest on runs that weren't added for it."]}}